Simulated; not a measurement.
{"formula": "CrVO4", "space_group": "C2/m", "property": "pair of antisites", "of": {"defect": "Cr and V on each other's sites", "charge": 0}, "method": {"name": "r²SCAN+U (U = 1 eV on Cr and 1 eV on V) supercell, relaxed in a fixed cell", "program": "dft", "known_error": "It wasn't checked against measurement; in our tests larger cells changed it by up to 0.52 eV, and may change it by more where the two atoms aren't neighbours or leave their sites."}, "notes": ["Two nearby atoms of unlike elements, from among Cr and V, were exchanged in an antiferromagnetic supercell of 96 atoms that repeats every 8.8 Å, and all atoms were relaxed in the fixed cell.", "Only the neutral defect was calculated, though in a crystal with a gap a charged one may cost less.", "An element's sites are numbered in the order in which the structure lists them.", "The remaining notes are on the crystal's structure and ground state.", "A real form can lie above another if it is made at high pressure or temperature. DFT can also misrank two forms, as r²SCAN puts rutile above anatase, and hcp Co above bcc.", "In our tests on oxides, the gap in r²SCAN with a U missed measured ones by 0.5 eV on average, and was about as often too wide as too narrow.", "r²SCAN+U can choose the wrong magnetic order, or give one to a crystal that really has none."], "caution": "Some of these results are doubtful; see the notes after them.", "structure": {"cell": {"a": 9.802, "b": 8.846, "c": 6.821, "beta": 107.36}, "sites": [["Cr", "4g", 0, 0.1796, 0], ["Cr", "4i", 0.2024, 0, 0.3575], ["V", "4h", 0, 0.2514, 0.5], ["V", "4i", 0.2743, 0, 0.8986], ["O", "4i", 0.1395, 0, 0.0408], ["O", "4i", 0.2069, 0, 0.6401], ["O", "8j", 0.0456, 0.153, 0.2996], ["O", "8j", 0.1347, 0.3402, 0.0274], ["O", "8j", 0.1447, 0.3535, 0.6107]], "relaxed_in": "r²SCAN+U (U = 1 eV on Cr and 1 eV on V)", "starting_structure": "a measured one from the Crystallography Open Database"}, "values": {"energy_to_exchange_two_nearby_atoms_eV": 1.54}, "ground_state": {"method": "r²SCAN+U", "program": "dft", "energy_above_hull_meV_per_atom": 12, "magnetic_order": "antiferromagnetic"}, "notes_on_the_results": {"notes": ["The cheapest pair is Cr2–V1 (3.55 Å), whose exchange takes 1.54 eV.", "The mean distance to the atoms that were nearest to each site goes from 1.98 to 1.96 Å with V on Cr2's site (6 O, which end at 1.70 to 2.12 Å) and from 1.72 to 1.77 Å with Cr on V1's site (4 O, which end at 1.65 to 1.83 Å).", "The exchanged atoms' moments: V +0.9 μB, against +0.0 on its own site; Cr +1.3 μB, against +2.3 on its own site. Each is counted in a sphere whose size follows the atom's shortest bond, so part of a change can come from that. The crystal's gap in r²SCAN+U is 2.41 eV, and the swap leaves 1.0 electrons in it, about 0.5 eV above the valence band, and 2.0 empty states in it, about 2.0 eV above the valence band. Further filled levels lie up to about 0.2 eV above the valence band.", "With a U, electrons can settle in several states. Those beside the swap weren't fully searched, and no start moved an electron between atoms, so a lower state may have been missed.", "A learned potential (PET-OMat) finds the crystal itself ready to distort, which may be its own error, so DFT started from the undistorted crystal. Other minima weren't looked for, and one may be lower. Also relaxed: Cr1–V2 (3.53 Å), 0.12 eV higher; Cr2–V2 (3.54 Å), 0.26 eV higher; Cr2–V1 (3.31 Å), 0.37 eV higher; Cr1–V1 (3.47 Å), 0.41 eV higher; Cr2–V2 (3.41 Å), 0.43 eV higher; Cr1–V2 (3.37 Å), 0.47 eV higher.", "The remaining notes are on the crystal's structure and ground state.", "The crystal lies 12 meV per atom above another structure of this formula, a measured one (COD 1537316) in space group Cmcm."]}, "run_times": {"this_property": ["The learned potential PET-OMat, relaxations of a supercell with an antisite pair (96 atoms, 7 defect positions): 2.4 min on 16 vCPUs (AMD EPYC).", "r²SCAN+U relaxation in a fixed cell, 11 runs (96 atoms, 9 k-points, spin-polarised): from 2.0 min to 18 min (both of those: 6 steps) on 16 vCPUs, summing to 54 min.", "r²SCAN+U single point, 19 runs (spin-polarised): from 17 s (48 atoms, 18 k-points) to 8.4 min (96 atoms, 9 k-points) on 16 vCPUs, summing to 48 min.", "Together these used 28 vCPU-hours.", "Its runs, timed or not, include those on the perfect crystal."]}}